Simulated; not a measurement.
{"formula": "C12H12AgN3O3S", "space_group": "P-1", "property": "band gap", "method": {"name": "HSE06, without phonons or spin–orbit coupling, but for the values that name the coupling", "program": "dft", "known_error": "In our tests on crystals other than halides to which it gave 4 to 6 eV, HSE06 missed 14 measured band gaps by 0.4 eV on average, nearly always too narrow, and 28 edges of absorption by as much, either way."}, "notes": ["Coordinates of k are in the reciprocal axes of the conventional cell."], "values": {"band_gap_eV": 4.15, "gap_type": "direct", "valence_top_at": "zone-boundary point k = (0, 0.5, −0.5)", "conduction_bottom_at": "zone-boundary point k = (0, 0.5, −0.5)", "least_direct_gap_eV": 4.15, "band_gap_with_spin_orbit_eV": 4.13}, "structure": {"cell": {"a": 7.502, "b": 7.843, "c": 12.008, "alpha": 88.41, "beta": 77.82, "gamma": 69.57}, "sites": [["Ag", "2i", 0.2225, 0.3275, 0.2208], ["C", "2i", 0.061, 0.7717, 0.9043], ["C", "2i", 0.0827, 0.7646, 0.1006], ["C", "2i", 0.0928, 0.267, 0.8747], ["C", "2i", 0.0884, 0.7844, 0.5848], ["C", "2i", 0.1436, 0.4785, 0.5752], ["C", "2i", 0.1611, 0.7827, 0.9869], ["C", "2i", 0.1838, 0.2754, 0.9624], ["C", "2i", 0.1847, 0.7749, 0.1932], ["C", "2i", 0.225, 0.7711, 0.4844], ["C", "2i", 0.2824, 0.4521, 0.475], ["C", "2i", 0.3232, 0.6015, 0.4267], ["C", "2i", 0.4696, 0.5806, 0.3176], ["O", "2i", 0.3597, 0.0881, 0.6305], ["O", "2i", 0.386, 0.0372, 0.2964], ["O", "2i", 0.3798, 0.8529, 0.7337], ["N", "2i", 0.0457, 0.6417, 0.6298], ["N", "2i", 0.1092, 0.256, 0.0716], ["N", "2i", 0.4489, 0.9682, 0.689], ["H", "2i", 0.0102, 0.9145, 0.6315], ["H", "2i", 0.0852, 0.7998, 0.2766], ["H", "2i", 0.1183, 0.788, 0.8157], ["H", "2i", 0.109, 0.3638, 0.6129], ["H", "2i", 0.1601, 0.2813, 0.7875], ["H", "2i", 0.2508, 0.8799, 0.1798], ["H", "2i", 0.2583, 0.8898, 0.4527], ["H", "2i", 0.2969, 0.8081, 0.9616], ["H", "2i", 0.3206, 0.3, 0.9452], ["H", "2i", 0.3581, 0.3161, 0.4361], ["H", "2i", 0.4065, 0.5458, 0.6864], ["H", "2i", 0.5185, 0.6968, 0.3073], ["S", "2i", 0.3808, 0.555, 0.1906]], "relaxed_in": "r²SCAN+rVV10", "starting_structure": "a measured one from the Crystallography Open Database"}, "ground_state": {"method": "r²SCAN+rVV10", "program": "dft", "energy_above_hull_meV_per_atom": 352, "band_gap_eV": 2.97, "magnetic_order": "none"}, "notes_on_the_results": {"notes": ["The valence bands are as high at the zone-boundary point k = (0, 0, 0.5), to within 0.01 eV.", "The conduction bands are as low at the zone-boundary point k = (0.5, 0.5, 0), to within 0.01 eV.", "The gap with spin–orbit coupling is HSE06's, less the 0.02 eV that the coupling takes from the gap in r²SCAN on this structure.", "The remaining notes are on the crystal's structure and ground state.", "Its volume ends 7% smaller than in the measured structure from which it began. The calculation leaves out thermal and zero-point expansion."]}, "run_times": {"this_property": ["HSE06 single point with band energies (64 atoms, 18 k-points, bands at 6 k-points): 37 s on 32 vCPUs (AMD EPYC).", "r²SCAN single point, 2 runs (64 atoms): 9 s (18 k-points) and 37 s (75 k-points) on 16 vCPUs (AMD EPYC).", "r²SCAN single point with band energies, 2 runs (64 atoms, 18 k-points): 20 s (bands at 59 k-points) and 53 s (bands at 96 k-points) on 16 vCPUs (AMD EPYC).", "r²SCAN+SOC single point with band energies (64 atoms, 18 k-points, with a search for the band edges over many further k-points): 49 s on 16 vCPUs (AMD EPYC).", "Together these used 65 vCPU-minutes.", "Of these, the runs added for a study of the band edges with spin–orbit coupling (methods run: r²SCAN, r²SCAN+SOC) used 45 vCPU-minutes.", "A calculation may also rest on runs that weren't added for it."]}}